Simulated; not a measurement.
{"formula": "Sc3Au", "space_group": "Immm", "property": "optical response and colour of a metal", "method": {"name": "r²SCAN", "program": "dft", "known_error": "In our tests on 21 metals, its reflectance near 633 nm missed the measured one by 4 percentage points in the median, but by 19 to 28 in copper, TiN and AuAl₂, and in an earlier test by 38 in VN."}, "notes": ["The spectrum is that of independent particles, without local fields or spin–orbit coupling. The free electrons' damping isn't calculated, but taken as 0.1 eV. The transitions between bands are smeared by 0.1 eV, and their lifetimes, which would smooth peaks and dips, are left out.", "A reflectance is a flat surface's at normal incidence, and the colour is that of its mirror reflection in daylight. They and ε are means over polarisations. The film is free-standing and has that mean ε, and the sunlight is AM1.5G. The sphere is far smaller than the wavelength, and a value for a range is a mean over photon energy.", "r²SCAN puts the filled d bands of Au too high, so any transitions from them begin too low, in a true metal by some tenths of an eV.", "The lowest plasmon is taken as the first energy at which ε₁ rises through zero with an ε₂ under 2, or under 5 if that zero is sharp. The strongest peak of energy loss can lie far higher. Over 8 eV ε₁ often grazes zero, so the plasmon can be many eV wide, and another zero could have counted. Its energy hasn't been tested against measurement."], "values": {"unscreened_plasma_energy_of_free_electrons_eV": 3.49, "least_unscreened_plasma_energy_over_polarisations_eV": 2.46, "polarisation_of_plasmon_and_onset": "along a", "lowest_plasmon_eV": 12.53, "interband_onset_eV": null, "reflectance_percent": {"450 nm": 44, "550 nm": 51, "633 nm": 51, "650 nm": 52}, "permittivity_at_633_nm": {"ε1": -2.4, "ε2": 13}, "interband_ε2": {"0.5 eV": 53, "0.75 eV": 51, "1 eV": 35, "1.25 eV": 22, "1.5 eV": 18, "2 eV": 13, "3 eV": 8.7, "5 eV": 4.4}, "plasmonic_quality_−ε1/ε2_at_633_nm": 0.18, "colour_CIELAB": {"L*": 76, "a*": -3, "b*": 7, "C*": 7}, "sunlight_absorbed_by_an_opaque_piece_percent": 43, "daylight_through_a_10_nm_film_percent": 33, "width_of_hyperbolic_range_eV": 0.0, "absorption_of_a_small_sphere_in_water_um2_per_um3": {"400 to 700 nm": 23, "700 to 1350 nm": 6.7}, "mean_interband_ε2_from_800_to_2500_nm": 35}, "structure": {"cell": {"a": 3.516, "b": 4.823, "c": 10.243}, "sites": [["Sc", "2a", 0, 0, 0], ["Sc", "4j", 0.5, 0, 0.2836], ["Au", "2c", 0.5, 0.5, 0]], "relaxed_in": "r²SCAN", "starting_structure": "a calculated one from the Alexandria database"}, "ground_state": {"method": "r²SCAN", "program": "dft", "energy_above_hull_meV_per_atom": 91, "magnetic_order": "none"}, "notes_on_the_results": {"notes": ["The free electrons' plasma energy is 3.49 eV (4.4 along a, 2.5 along b and 3.4 along c). The plasmon is given for light polarised along a, where the crystal conducts best. That polarisation's ε₁ first rises through zero at 2.71 eV, but with an ε₂ of 7.6 that is too damped to count as a plasmon. The lowest zero that is sharp, or has little loss, is the plasmon at 12.53 eV.", "Up to 8 eV, the mean ε₂ of the transitions between bands has a local peak of 8.1 at 6.7 eV. For light polarised along a, the ε₂ of the transitions between bands is already over 1 at 0.3 eV, the lowest energy that is looked at, so no onset is given. A clear window, in which it stays under 1 just above the plasmon, is looked for only where the plasmon lies under 5 eV.", "At 633 nm, depending on the polarisation, it reflects 48% along a, 54% along b and 51% along c, a contrast of 6 points.", "Between 0.5 and 5 eV, a small sphere of it in water absorbs with its most prominent peak at 4.64 eV, where its cross-section for each volume is 74 μm² per μm³ and ε is −0.68 + 3.9i for the polarisation that absorbs most. The sphere's plasmon needs ε₁ near −3.5 and a small ε₂.", "From 2.71 eV to 3.70 eV, ε₁ is negative for one polarisation and positive for another, and that is the widest of several such stretches. But to count as hyperbolic it has to be larger in size than ε₂ in both, and no such range is 0.05 eV wide. Within that stretch it comes nearest at 2.90 eV, where ε is 1.5 + 7.5i along a, −1.6 + 10i along b and −1.5 + 8.2i along c.", "The remaining notes are on the crystal's structure and ground state.", "Another structure of this formula, one from Alexandria in space group Pnma, lies 61 meV per atom below the crystal."]}, "run_times": {"this_property": ["r²SCAN single point with independent-particle optics (4 atoms, 648 k-points, 324-point k-mesh for the optics, 68 bands, k·p interpolation between the k-points): 74 s on 4 vCPUs (Intel Xeon)."]}}